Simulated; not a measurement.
{"formula": "C26H36Cd2N2S6", "space_group": "P-1", "property": "surface energy and band edges", "of": {"face": "(0 1 0)", "terminations": ["2 H, with H at 0.44 Å beneath it as cut", "H, with Cd at 0.11 Å beneath it as cut"]}, "method": {"name": "r²SCAN+rVV10 on a slab, with HSE06 for the band edges that are marked so", "program": "dft", "known_error": "In our tests on ten faces, ionisation energies were on average 0.4 eV off in HSE06 and 0.8 in r²SCAN, and up to 1.1 and 1.7 too low (MgO), and seven faces' affinities 0.3 and 0.4 eV off on average, and up to 0.9 and 1.2; the surface energy is untested."}, "notes": ["The band edges are the crystal's own, and leave out the face's states in the gap, which either side may hold.", "The cut breaks 1.1 Cd–S (2.51 Å) bonds per nm², for the two new faces together.", "The slab's two sides differ, so its energy and stress are their means, and any pair of numbers is in the order of the terminations.", "The slab is bare and stoichiometric. A learned potential (PET-OMat) chose its cut and starting positions, from which r²SCAN+rVV10 relaxed it, with its middle held. A reconstruction may have been missed.", "The remaining notes are on the crystal's structure and ground state.", "The gap in r²SCAN+rVV10 is typically 20 to 30% too narrow, by our tests."], "caution": "Some of these results are doubtful; see the notes after them.", "structure": {"cell": {"a": 8.664, "b": 9.319, "c": 11.225, "alpha": 105.24, "beta": 107.44, "gamma": 102.08}, "sites": [["N", "2i", 0.1419, 0.0478, 0.2813], ["H", "2i", 0.0521, 0.8782, 0.8257], ["H", "2i", 0.0116, 0.1878, 0.8032], ["H", "2i", 0.1059, -0.0281, 0.7177], ["H", "2i", 0.0283, 0.8972, 0.0805], ["H", "2i", 0.0386, 0.2235, 0.3509], ["H", "2i", 0.1229, 0.4206, 0.1917], ["H", "2i", 0.1342, 0.501, 0.8345], ["H", "2i", 0.1941, 0.8472, 0.185], ["H", "2i", 0.1132, 0.9517, 0.427], ["H", "2i", 0.2471, 0.1501, 0.4914], ["H", "2i", 0.2507, 0.5959, 0.4593], ["H", "2i", 0.3348, 0.8067, 0.7726], ["H", "2i", 0.2278, 0.1547, 0.1584], ["H", "2i", 0.3124, 0.2719, 0.3309], ["H", "2i", 0.3686, 0.7229, 0.9648], ["H", "2i", 0.3219, 0.9945, 0.4225], ["H", "2i", 0.4446, 0.6462, 0.3459], ["H", "2i", 0.386, 0.111, 0.2742], ["Cd", "2i", 0.4031, 0.3669, 0.829], ["C", "2i", -0.0052, 0.1101, 0.2716], ["C", "2i", 0.069, 0.455, 0.1072], ["C", "2i", 0.0764, 0.5002, 0.9078], ["C", "2i", 0.0844, 0.8891, 0.1782], ["C", "2i", 0.1477, 0.4541, 0.0152], ["C", "2i", 0.2119, 1.0354, 0.4161], ["C", "2i", 0.2773, 0.1547, 0.2598], ["C", "2i", 0.3599, 0.5532, 0.4775], ["C", "2i", 0.407, 0.8929, 0.8719], ["C", "2i", 0.3858, 0.4711, 0.5663], ["C", "2i", 0.4273, 0.8449, 0.9812], ["C", "2i", 0.4788, 0.0497, 0.8887], ["C", "2i", 0.4707, 0.581, 0.4128], ["S", "2i", 0.2351, 0.4341, 0.6397], ["S", "2i", 0.3243, 0.3835, 0.0348], ["S", "2i", 0.4504, 0.1082, 0.7481]], "relaxed_in": "r²SCAN+rVV10", "starting_structure": "a measured one from the Crystallography Open Database", "slab": {"atoms": 216, "thickness_A": 25.6, "surface_cell": {"a": 8.66, "b": 11.23, "gamma": 72.6}}}, "values": {"mean_surface_energy_J_per_m2": 0.21, "ionisation_energy_eV": [4.35, 5.47], "electron_affinity_eV": [1.46, 2.59], "ionisation_energy_hse06_eV": [4.7, 5.82], "electron_affinity_hse06_eV": [1.13, 2.25], "filled_surface_states_above_valence_top_eV": 0.48, "mean_tensile_surface_stress_averaged_over_directions_N_per_m": 0.0, "outer_atoms_move_out_from_slab_middle_A": [{"H": {"least": -1.07, "greatest": -0.03}}, {"H": 0.28}]}, "ground_state": {"method": "r²SCAN+rVV10", "program": "dft", "energy_above_hull_meV_per_atom": 146, "magnetic_order": "none"}, "notes_on_the_results": {"notes": ["Relaxing moves H atoms by up to 2.7 Å, so the values are of a face that has rearranged, and may no longer end as it was cut.", "The remaining notes are on the crystal's structure and ground state.", "The crystal's relaxation moved far from the starting structure.", "Its volume ends 6% smaller than in the measured structure from which it began."]}, "run_times": {"this_property": ["The learned potential PET-OMat, first guess at the structure, which DFT may not use (72 atoms): 45 s on 4 vCPUs (AMD EPYC).", "The learned potential PET-OMat, screening and relaxations of candidate slabs, 6 runs: from 9 s (at most 128 atoms) to 41 min (at most 200 atoms, 11 faces) on 16 vCPUs, summing to 59 min.", "r²SCAN+rVV10 relaxation in a fixed cell, 6 runs (4 k-points, cell with vacuum): from 1.9 min (144 atoms, 14 steps) to 4.0 min (216 atoms, 16 steps) on 16 vCPUs (AMD EPYC), summing to 18 min.", "r²SCAN+rVV10 single point, 17 runs: from 13 s (72 atoms, 20 k-points) to 7.6 min (216 atoms, 42 k-points, cell with vacuum) on 16 vCPUs (AMD EPYC), summing to 22 min.", "r²SCAN+rVV10 single point with band energies, 5 runs: from 8 s (72 atoms, 12 k-points, bands at 1 k-point) to 3.1 min (216 atoms, 9 k-points, bands at 17 k-points, cell with vacuum) on 16 vCPUs (AMD EPYC), summing to 7.7 min.", "HSE06 single point with band energies (72 atoms, 12 k-points, bands at 3 k-points): 57 s on 32 vCPUs (AMD EPYC).", "HSE06 single point, 3 runs (144 atoms, 4 k-points, cell with vacuum): 1.9 to 3.6 min each on 16 vCPUs (AMD EPYC), summing to 7.8 min.", "Together these used 31 vCPU-hours.", "These runs were for 4 cuts of its faces together."]}}